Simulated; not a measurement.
{"formula": "YTi2O5", "space_group": "Pmmn", "property": "band gap", "method": {"name": "HSE06, without phonons or spin–orbit coupling", "program": "dft", "known_error": "In our tests on seven magnetic oxides of Ti or V, HSE06's gap was 0.9 to 2.2 eV wider than the measured one."}, "notes": ["Those differ slightly, which adds to the error of any difference between the runs, and can by itself fail a check.", "The least direct gap is taken within one spin.", "HSE06's band edges were sought on its k-mesh, at points where the ground state's bands lie at or near their edges, and where its own levels pointed to a narrower gap. So a place that symmetry doesn't fix is usually taken from those bands, and is only rough.", "HSE06 can hold up moments and open a false gap in a compound that is really a metal, as many with one d electron or a mixed valence are.", "Coordinates of k are in the reciprocal axes of the conventional cell.", "The remaining notes are on the crystal's structure and ground state.", "r²SCAN+U can choose the wrong magnetic order, or give one to a crystal that really has none.", "A U can give moments to a compound with one d electron that really has none, as it does the metal SrVO₃, and VO₂, whose ions really pair."], "caution": "Some of these results are doubtful; see the notes after them.", "structure": {"origin_choice": 2, "cell": {"a": 3.516, "b": 11.726, "c": 4.937}, "sites": [["Y", "2a", 0.25, 0.25, 0.1562], ["Ti", "4e", 0.25, 0.5944, 0.3861], ["O", "2b", 0.25, 0.75, 0.5377], ["O", "4e", 0.25, 0.0794, 0.4361], ["O", "4e", 0.25, 0.6353, 0.0393]], "relaxed_in": "r²SCAN+U (U = 1.4 eV on Ti)", "starting_structure": "a calculated one from the Alexandria database"}, "values": {"band_gap_eV": 0.37, "gap_type": "indirect", "valence_top_at": "near k = (0.38, 0, 0)", "conduction_bottom_at": "zone-boundary point k = (0, 0, 0.5)", "least_direct_gap_eV": 0.52, "least_direct_gap_at": "near k = (0.35, 0, 0)", "sizes_of_the_largest_moments_within_atomic_spheres_μB": {"Ti": 0.46}}, "ground_state": {"method": "r²SCAN+U", "program": "dft", "energy_above_hull_meV_per_atom": 87, "band_gap_eV": 0.0, "magnetic_order": "ferromagnetic", "kind_of_order_is_decided_in_this_method": false}, "notes_on_the_results": {"notes": ["Both edges belong to the majority spin.", "HSE06's state is the lower of two that were found with the d or f orbitals filled differently, by 1 meV per atom.", "The remaining notes are on the crystal's structure and ground state.", "The magnetic order is undecided, since the lowest states are too close to rank with confidence.", "The crystal comes out as a metal with its U, which suits insulators: a U favours moments, and an order of charges or orbitals that would open a gap can be missed."]}, "run_times": {"this_property": ["HSE06 single point with band energies, 4 runs (16 atoms, 96 k-points, spin-polarised): from 5.8 min (bands at 8 k-points) to 16 min (bands at 21 k-points) on 16 vCPUs (AMD EPYC), summing to 45 min.", "PBEsol+U single point (16 atoms, 18 k-points, spin-polarised): 8 s on 4 vCPUs (AMD EPYC).", "PBEsol+U search for the lowest filling of the orbitals (16 atoms, 18 k-points, spin-polarised, light settings): 50 s on 4 vCPUs (AMD EPYC).", "PBEsol+U single point (16 atoms, 18 k-points, spin-polarised): 11 s on 4 vCPUs (AMD EPYC).", "Together these used 12 vCPU-hours."]}}